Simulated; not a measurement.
{"formula": "MgTa2Pt9", "space_group": "P4/mmm", "property": "orbital make-up of the electronic states", "method": {"name": "r²SCAN, with Löwdin's projections of the states", "program": "our DFT code", "known_error": "In our tests on 61 crystals, our DFT code and VASP agreed within 0.05 eV on a centre and 1 point on a share nine times in ten, but another choice of orbitals often changes a share by 10 to 60% of itself, and typically moves a centre by 0.1 eV, or by 0.3 for an early metal's d and 0.7 for a metal's p."}, "notes": ["Our DFT code projects the states on free atoms' orbitals, made orthogonal by Löwdin's method, and our own script averages over energy, so counts and shares are approximate.", "A shell's centre is the mean energy of the middle 80% of its filled states, over all its element's atoms, and its marks are the means around their 10% and 90% points. Its count includes its share of the bonds, so a formally empty shell has one too.", "Energies are from the Fermi level, and states are counted down to −12 eV, or −17 for Ta 5d. A shell may have gaps between its marks, so its centre is a mean and needn't be a level. Weight in a distant band can pull a mark far out, and the centre too.", "Densities of states are of both spins, and are converged to about 5%, except beside narrow peaks and in dips. Those at the Fermi level are averaged over about 0.1 eV, so beside a steep edge they take in its tail.", "The rest of the states lies in shells that aren't named, such as most elements' outer s, or in no orbital, as between the atoms. Most metals' empty p shells aren't projected on, so their neighbours' counts and shares take in part of that weight.", "These states are calculated without spin–orbit coupling, which would split Pt 5d and Ta 5d."], "values": {"filled_shells": {"Ta 5d": {"electrons_per_atom": 3.8, "centre_eV": -4.65, "lower_mark_eV": -7.3, "upper_mark_eV": -1.7}, "Pt 5d": {"electrons_per_atom": 9.0, "centre_eV": -4.22, "lower_mark_eV": -6.7, "upper_mark_eV": -1.7}}, "states_at_the_fermi_level_per_eV_per_atom": 0.082, "mean_states_per_eV_per_atom_in_ranges_from_the_fermi_level": {"−1.5 to 0 eV": 0.44, "−0.3 to 0 eV": 0.098, "0 to 0.3 eV": 0.28, "0 to 1.5 eV": 0.85}, "shares_at_the_fermi_level_percent": {"Pt 5d": 42, "Ta 5d": 34, "the rest": 24}, "states_at_the_fermi_level_per_eV_per_atom_of_its_element": {"Ta 5d": 0.17, "Pt 5d": 0.046}}, "structure": {"cell": {"a": 3.966, "c": 11.842}, "sites": [["Mg", "1a", 0, 0, 0], ["Ta", "2g", 0, 0, 0.3255], ["Pt", "1c", 0.5, 0.5, 0], ["Pt", "2e", 0, 0.5, 0.5], ["Pt", "2h", 0.5, 0.5, 0.336], ["Pt", "4i", 0, 0.5, 0.1715]], "relaxed_in": "r²SCAN", "starting_structure": "a calculated one from the Alexandria database"}, "ground_state": {"method": "r²SCAN", "program": "our DFT code", "energy_above_hull_meV_per_atom": 16, "magnetic_order": "none"}, "notes_on_the_results": {"notes": ["Within 1.5 eV of the Fermi level the density of states, per eV and atom and averaged over about 0.1 eV, is highest (1.24) at +1.05 eV. Within 1.5 eV of the Fermi level it is lowest (0.070) at −0.10 eV."]}, "run_times": {"this_property": ["Our DFT code, r²SCAN single point with density of states (12 atoms, 243 k-points, 1,734-point k-mesh for the density of states): 23 s on 16 vCPUs (AMD EPYC)."]}}